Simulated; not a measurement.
{"formula": "Lu2Zr2O7", "space_group": "C2/m", "property": "electronic permittivity and Born charges", "method": {"name": "HSE06 perturbation theory, with the ions held, on the structure from r²SCAN", "program": "dft", "known_error": "In our tests of HSE06 on 19 crystals without moments, the electronic permittivity was typically 2% from the measured one, and at worst 35% too low."}, "notes": ["Those differ slightly, which adds to the error of any difference between the runs, and can by itself fail a check.", "The indices and the reflectance, at normal incidence, hold well below the gap and above the vibrations, and the polarisability is by Clausius and Mossotti's relation. A single permittivity is a mean over directions, and the single index and the reflectance follow from the mean electronic permittivity. The principal indices are listed lowest first, and the birefringence is their spread.", "Tensors have x along a and y in the plane of a and b, and a Born tensor is that of the atom at its site's listed position, with a row for each direction of the field. An element's sites are numbered in the structure's order.", "The structure's stability wasn't tested in HSE06.", "The remaining notes are on the crystal's structure and ground state.", "The gap in r²SCAN is typically 20 to 30% too narrow, by our tests."], "caution": "Some of these results are doubtful; see the notes after them.", "structure": {"cell": {"a": 6.856, "b": 9.274, "c": 5.538, "beta": 100}, "sites": [["Lu", "4g", 0, 0.3102, 0], ["Zr", "4i", 0.2572, 0, 0.3993], ["O", "2c", 0, 0, 0.5], ["O", "4i", 0.4422, 0, 0.7356], ["O", "8j", 0.2323, 0.1775, 0.1991]], "relaxed_in": "r²SCAN", "starting_structure": "a calculated one from the Alexandria database"}, "values": {"electronic_permittivity": 3.4, "refractive_index": 1.84, "principal_refractive_indices": [1.823, 1.829, 1.88], "birefringence": 0.057, "reflectance_below_the_gap": 0.088, "electronic_polarisability_Å3_per_formula_unit": 18.4, "electronic_permittivity_tensor": [[3.52, 0, -0.04], [0, 3.34, 0], [-0.04, 0, 3.33]], "born_charges_e": [{"site": "Lu", "mean": 3.67, "tensor": [[3.82, 0, 0.03], [0, 3.61, 0], [0.09, 0, 3.57]]}, {"site": "Zr", "mean": 4.6, "tensor": [[5.3, 0, -0.35], [0, 4.21, 0], [-0.4, 0, 4.3]]}, {"site": "O1", "mean": -2.58, "tensor": [[-5.17, 0, 1.22], [0, -1.07, 0], [1.49, 0, -1.5]]}, {"site": "O2", "mean": -2.4, "tensor": [[-2.29, 0, -0.56], [0, -1.9, 0], [-0.44, 0, -3.02]]}, {"site": "O3", "mean": -2.29, "tensor": [[-2.12, 0.28, 0.14], [0.4, -2.7, 1.26], [0.01, 1.21, -2.05]]}]}, "ground_state": {"method": "r²SCAN", "program": "dft", "energy_above_hull_meV_per_atom": 133, "magnetic_order": "none"}, "notes_on_the_results": {"notes": ["The field's k-mesh was a little too coarse. So HSE06's response is corrected by two thirds of the change that r²SCAN shows from that mesh to a converged one, since HSE06's electronic permittivity changed by about that share in our tests. Uncorrected, the mean electronic permittivity is 3.39.", "The remaining notes are on the crystal's structure and ground state.", "Another structure of this formula, one built by analogy with a form of Gd₂Zr₂O₇, in space group Fd-3m, lies 26 meV per atom below the crystal."]}, "run_times": {"this_property": ["HSE06 single point (11 atoms, 18 k-points): 12 s on 16 vCPUs (AMD EPYC).", "HSE06 DFPT permittivity and Born charges with their ground state (11 atoms, 18 k-points): 4.7 min on 16 vCPUs (AMD EPYC).", "r²SCAN DFPT permittivity and Born charges with their ground state (11 atoms, 18 k-points): 85 s on 4 vCPUs (AMD EPYC).", "r²SCAN DFPT permittivity and Born charges with their ground state (11 atoms, 60 k-points, further k-points of its own for the field's response): 13 s on 16 vCPUs (AMD EPYC).", "Together these used 87 vCPU-minutes."]}}